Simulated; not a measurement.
{"formula": "Cs2KDyCl6", "space_group": "Fm-3m", "property": "relaxed structure and formation energy", "method": {"name": "r²SCAN+rVV10", "program": "our DFT code"}, "notes": ["A learned potential took the relaxation's first steps, and DFT finished it. No distortion of lower symmetry was looked for, except any that an order of spins or orbitals brings, so the crystal may be unstable against one.", "The hull is built from a list of measured and predicted phases of these elements, in the same method. Most of those were relaxed by a learned potential and then loosely by DFT, which in a few left the potential's cell as it was.", "The formation energy is relative to bcc Cs, bcc K, hcp Dy (taken without spin, though weak 5d moments would lower that metal by about 20 meV per atom in r²SCAN with 4f frozen) and Cl₂ molecules.", "The relaxed crystal is itself among the listed phases, one from the Materials Project.", "Dy is calculated as trivalent, with its 4f electrons held in the core, so their moment and levels are left out. Its PAW file is pslibrary's, regenerated with an added f projector that was set by agreement with VASP.", "Holding 4f in the core leaves false steps in formation energy from one lanthanide to the next. The energy above the hull mostly cancels these steps. A frozen 4f shell overstates the lanthanides' contraction. In our r²SCAN tests against measured cells, insulators' volumes were typically 2% too large with Pr or Nd and 1 to 2% too small with Dy to Tm, against 0.5% too large with Y, La or Lu.", "The gap in r²SCAN+rVV10 is usually too narrow, but the 4f levels that are left out, above all Pr's and Tb's, can really lie inside a wide gap, and make the real one narrower still."], "caution": "Some of these results are doubtful; see the notes after them.", "values": {"formation_energy_eV_per_atom": -2.542, "energy_above_hull_meV_per_atom": 10, "band_gap_eV": 5.84, "gap_is_direct": true, "least_direct_gap_eV": 5.84, "density_g_per_cm3": 3.33, "volume_Å3_per_atom": 33.89, "magnetic_order_without_4f_moments": "none", "dimensions_of_bonding": 3, "is_polar": false, "nearest_neighbours_Å": {"Dy–Cl": 2.61, "K–Cl": 2.92, "Cs–Cl": 3.92}, "neighbours": {"Cs": "12 Cl at 3.92 Å [CsCl₁₂ cuboctahedron]", "K": "6 Cl at 2.92 Å [KCl₆ octahedron]", "Dy": "6 Cl at 2.61 Å [DyCl₆ octahedron]", "Cl": "1 Dy at 2.61 Å, 1 K at 2.92 Å and 4 Cs at 3.92 Å"}, "lowest_mixture_of_other_formulas": [{"formula": "Cs3DyCl6", "space_group": "C2/c", "share_of_atoms": 0.667, "formation_energy_eV_per_atom": -2.569, "structure_is_by_analogy": true}, {"formula": "K2DyCl5", "space_group": "Pnma", "share_of_atoms": 0.267, "formation_energy_eV_per_atom": -2.576, "structure_is_from": "the Materials Project"}, {"formula": "KCl", "space_group": "Fm-3m", "share_of_atoms": 0.067, "formation_energy_eV_per_atom": -2.288, "structure_is_from": "the Materials Project"}], "energy_above_that_mixture_meV_per_atom": 10}, "structure": {"cell": {"a": 11.067}, "sites": [["Cs", "8c", 0.25, 0.25, 0.25], ["K", "4a", 0, 0, 0], ["Dy", "4b", 0.5, 0.5, 0.5], ["Cl", "24e", 0.2641, 0, 0]], "relaxed_in": "r²SCAN+rVV10", "before_relaxation": {"source": "a calculated one from the Materials Project", "space_group": "Fm-3m", "cell": {"a": 11.174}, "sites": [["Cs", "8c", 0.25, 0.25, 0.25], ["K", "4a", 0, 0, 0], ["Dy", "4b", 0.5, 0.5, 0.5], ["Cl", "24e", 0.2654, 0, 0]]}}, "notes_on_the_results": {"notes": ["Another structure of this formula, one from Alexandria in space group P2_1/c, lies 9 meV per atom below the crystal. That structure has a formation energy of −2.551 eV per atom and 33.7 Å³ per atom, and is listed with 20 atoms in its primitive cell. On its own mesh of k-points, that structure's gap is 5.9 eV in r²SCAN+rVV10.", "No moments survive from a start with parallel spins.", "The band gap is direct, at Γ."], "on_the_method": {"known_error": "On compounds with a large volume per atom in our tests, it missed measured formation enthalpies by 0.06 eV per atom and volumes by 1.7% on average. Its competing phases and elements may have used any of our builds. Put on one zero, their energies agreed within 0.13 meV per atom in nine of ten, but about one magnetic run in fifty ended in another state."}}, "run_times": {"relaxation_and_ground_state": ["The learned potential PET-OMat, first guess at the structure, which DFT may not use (10 atoms): 6 s on 4 vCPUs (AMD EPYC).", "Our DFT code, r²SCAN+rVV10 single point, 2 runs (10 atoms): 8 s (5×5×5 k-mesh) and 12 s (3×3×3 k-mesh, spin-polarised) on 4 vCPUs.", "Our DFT code, r²SCAN+rVV10 relaxation (10 atoms, 3×3×3 k-mesh, 5 steps): 13 s on 4 vCPUs (Intel Xeon).", "Our DFT code, r²SCAN+rVV10 single point with band energies, 2 runs (10 atoms, 3×3×3 k-mesh): 6 s (bands at 2 k-points) and 16 s (bands at 20 k-points) on 4 vCPUs (Intel Xeon).", "Together these used 4.1 vCPU-minutes."]}}